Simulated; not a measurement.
{"formula": "Y4Au2O", "space_group": "P2_1/m", "property": "Bader charges", "method": {"name": "r²SCAN, with Bader's analysis of the density", "program": "our DFT code", "known_error": "In our tests on over 100 crystals, our DFT code's and VASP's mean charges of an element differed by 0.01 e in the median, and by about 0.3 e at most, in perchlorates, where our DFT code's match a calculation with all the electrons."}, "notes": ["Sites are numbered by element in the order of the structure's list, and are given only where an element's atoms differ by 0.05 e or more.", "A Bader charge is not an oxidation state: in a salt it's usually smaller, and in an alloy it also counts how the atoms share the space.", "Our own script averages the atoms' charges, and gives any maximum of the density on a bond between two like atoms of a non-metal or metalloid to those atoms.", "The values leave out spin–orbit coupling."], "caution": "Some of these results are doubtful; see the notes after them.", "values": {"mean_charges_e": null}, "structure": {"cell": {"a": 6.724, "b": 6.921, "c": 7.669, "beta": 106.1}, "sites": [["Y", "2e", 0.0672, 0.25, 0.3798], ["Y", "2e", 0.0923, 0.25, 0.9102], ["Y", "4f", 0.4938, 0.0084, 0.2491], ["Au", "2e", 0.7236, 0.25, 0.0467], ["Au", "2e", 0.7424, 0.25, 0.5686], ["O", "2e", 0.2671, 0.25, 0.1972]], "relaxed_in": "r²SCAN", "starting_structure": "a calculated one from the Alexandria database"}, "ground_state": {"method": "r²SCAN", "program": "our DFT code", "energy_above_hull_meV_per_atom": 60, "magnetic_order": "ferromagnetic", "kind_of_order_is_decided_in_this_method": false}, "notes_on_the_results": {"notes": ["A run for this analysis departs from the ground state's: a moment differs by 0.27 μB. So one of the two isn't converged, or they are in different states. For that reason its figures, which follow, don't count as the crystal's values.", "Bader charges, in e, as each element's mean: Y +1.62, Au −2.50 and O −1.49.", "Where an element's atoms differ, their charges by site are: Y1 +1.59, Y2 +1.58, Y3 +1.66, Au1 −2.58 and Au2 −2.42.", "The atoms' regions have mean volumes, in Å³, of: Y 18.6, Au 41.7 and O 13.8.", "The remaining notes are on the crystal's structure and ground state.", "The magnetic order is undecided, since the lowest states are too close to rank with confidence. DFT often gives a metal weak moments that the real one lacks, so this one's may not be real."]}, "run_times": {"this_property": ["Our DFT code, r²SCAN single point with Bader charges (14 atoms, 280 k-points, spin-polarised): 2.2 min on 16 vCPUs (AMD EPYC)."]}}